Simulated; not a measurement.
{"formula": "GdFeO3", "space_group": "Pnma", "property": "a calculation that gave no result", "of": "the optical frequencies, with the atoms that move in each", "method": {"name": "lattice dynamics at Γ, starting from the crystal as relaxed in vdW-DF3-opt2", "program": "VASP 6.6.1", "in_general": "The harmonic frequencies at the zone centre of the primitive cell are calculated in the ground state's own method and magnetic order, for a metal or an insulator. They leave out the longitudinal shift, anharmonicity and the rest of the zone, so they can't show that a crystal is stable. Against 15 or more crystals' measurements, r²SCAN's and HSE06's highest frequency was typically 2 or 3% off, more if soft. Our DFT code gives the force constants, or VASP the forces on displaced atoms, from which our own scripts take them. The scripts impose the crystal's symmetry and the acoustic sum rule, and find the modes."}, "notes": ["Its times may leave out other runs that it had begun."], "structure": {"cell": {"a": 5.645, "b": 7.616, "c": 5.307}, "sites": [["Gd", "4c", 0.0689, 0.25, 0.4818], ["Fe", "4a", 0, 0, 0], ["O", "4c", 0.4661, 0.25, 0.604], ["O", "8d", 0.1965, 0.5535, 0.6944]], "relaxed_in": "vdW-DF3-opt2", "starting_structure": "a measured one from the Crystallography Open Database"}, "notes_on_the_results": {"notes": ["VASP's energy converged, but its forces still moved by over 0.0005 eV/Å between restarts, which our script counted as an unconverged SCF. That test of ours is probably too strict here."]}, "run_times": {"this_calculation": ["VASP, vdW-DF3-opt2 forces in one displaced cell for Γ phonons (20 atoms, 180 k-points, spin-polarised): 53 min on 16 vCPUs (AMD EPYC).", "VASP, vdW-DF3-opt2 forces in one displaced cell for Γ phonons, with its SCF unconverged (20 atoms, 180 k-points, spin-polarised): 78 min on 16 vCPUs (AMD EPYC).", "Together these used 35 vCPU-hours."]}}